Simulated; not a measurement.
{"formula": "KTl3F6", "space_group": "P2_1/c", "property": "spin–orbit splittings at the band edges", "method": {"name": "r²SCAN with spin–orbit coupling", "program": "dft", "known_error": "In our tests on 11 semiconductors with no atom heavier than tellurium, r²SCAN's split-off energies were typically 5% under the measured ones (in Carrier and Wei, arXiv:cond-mat/0403409), while its gaps are usually too narrow, and its spin splittings have had only one test against measurement (Sakano et al., arXiv:1205.3005)."}, "notes": ["The bands, and so the gap, were made self-consistent with spin–orbit coupling, with no atom moved.", "The crystal has an inversion, which with time reversal keeps every level twofold, so no band's spins are split.", "The remaining notes are on the crystal's structure and ground state.", "The gap of a halide in r²SCAN is typically 25 to 35% too narrow, by our tests."], "structure": {"cell": {"a": 6.236, "b": 6.782, "c": 11.067, "beta": 123.9}, "sites": [["K", "2a", 0, 0, 0], ["Tl", "2d", 0.5, 0, 0.5], ["Tl", "4e", 0.2255, 0.0467, 0.7362], ["F", "4e", 0.1811, 0.1653, 0.4805], ["F", "4e", 0.2505, 0.7442, 0.4349], ["F", "4e", 0.3605, 0.0576, 0.2735]], "relaxed_in": "r²SCAN", "starting_structure": "a calculated one from the Alexandria database"}, "values": {"r²SCAN_gap_without_the_coupling_eV": 3.47, "r²SCAN_gap_with_the_coupling_eV": 3.44, "valence_top_at": "Γ", "conduction_bottom_at": "Γ", "valence_spin_splitting_meV": 0, "valence_spin_splitting_coefficient_α_eV_Å": 0, "conduction_spin_splitting_meV": 0, "conduction_spin_splitting_coefficient_α_eV_Å": 0}, "ground_state": {"method": "r²SCAN", "program": "dft", "energy_above_hull_meV_per_atom": 7, "magnetic_order": "none"}, "notes_on_the_results": {"notes": ["Without the coupling, the valence edge at Γ has three levels within 294 meV. With it, the second pair of levels there lies 200 meV lower than the first, and the third 299 meV lower. The closest fit to one threefold level has a split-off energy of 39 meV. That doesn't count as a value, since unrelated levels can fit so small an energy by chance.", "Without the coupling, the conduction edge isn't a threefold level that lies clear of the other bands, so it gets no split-off energy."]}, "run_times": {"this_property": ["r²SCAN+SOC single point with band energies (20 atoms, 24 k-points, with a search for the band edges over many further k-points): 19 s on 16 vCPUs (Intel Xeon)."]}}